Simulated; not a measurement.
{"material": "amorphous SiO₂/largely crystalline HfO₂ with an oxide layer of 50% Lu and 50% Nb, at 3.6×10¹⁴ cations/cm²", "family": "thinner and thicker dipole layers between amorphous silica and largely crystalline hafnia", "design": {"dopant": "Lu", "codopant": "Nb", "share": 50, "cations": 4}, "added_cations_1e14_per_cm2": {"Lu": 1.81, "Nb": 1.81}, "method": "Learned potentials made this structure. NEP89 quenched the two films, and PET-MAD relaxed them, and then, with every mass set to 25 u, melted the middle of the stack at 5000 K, held it at 3200 K for 4.5 ps, cooled it to 1400 K in 9 ps and then to 100 K, and relaxed it. r²SCAN at 500 eV (PAW, Γ point, dipole correction) then relaxed it for up to 12 steps, towards 0.12 eV/Å. Atoms tagged 0 stayed where the potentials put them, and those tagged 2 moved as one body. The undoped stacks' and crystalline oxides' values were calculated beforehand in the DFT code, with the same PAW files. A threshold shift is the vacuum step of a blank, which is the same stack with a layer of HfO₂, less this stack's. The blank's layer has as many cations as this one. What HSE06 adds to the blank is taken from a blank with eight. No cell was tested for whether bonds still join the silica to the hafnia.", "check_against_measurements": "At this dose the method failed its check. With La, Al and Y, mean shifts from the blank were 0.165 V off, where predicting no shift gives 0.166, though the three came out in the measured order. From the stack with no layer, which wasn't the check's zero, they were 0.05 V off. The measured values were interpolated or scaled from other doses, and the other elements and quantities are unchecked at this one. No measured shift was compared for Lu. No measured shift was compared for Nb.", "limits": "There is no silicon channel, gate metal or fixed charge, and the layer was put at the interface by hand. The potentials have no explicit long-range electrostatics. PET-MAD's energies favour large dipoles more than r²SCAN's do, so it probably exaggerates differences between layers. The slab's free faces can set its gap. The melt's height is fixed by an assumed volume for each oxide, which the added thickness mostly repeats.", "note": "This is one small glass. Its step scatters from glass to glass by 0.6 to 1.2 V, depending on the layer, so only the mean of many is a prediction. A state's shares are as the DFT code divides it among the atoms, and another division would give other shares.", "zero_of_the_shifts": "The blank only adds HfO₂ to HfO₂, which should shift nothing, yet its vacuum step lies 0.21 ± 0.05 V from that of the stack with no layer, for an unknown cause. So the zero of these shifts is unsure by about that much, and those from the blank were mostly more negative than the measured ones. This layer's mean shift is negative from the blank and positive from the stack with no layer, so the calculation doesn't show which way it moves a threshold.", "threshold_shift_of_all_cells_V": {"mean": -0.045, "standard_error": 0.076, "cells": 127, "mean_from_the_stack_with_no_layer": 0.175}, "r2SCAN": {"vacuum_step_hafnia_less_silica_eV": -1.333, "slab_gap_eV": 3.172, "highest_filled_state_shares": {"Si": 0.0, "O": 0.94, "Hf": 0.05, "Lu": 0.0, "Nb": 0.0}, "lowest_empty_state_shares": {"Si": 0.0, "O": 0.32, "Hf": 0.06, "Lu": 0.01, "Nb": 0.61}, "threshold_shift_V": -0.836, "largest_force_left_eV_per_angstrom": 0.082, "dopants": {"Lu": {"effective_coordination_number": 4.73, "oxygen_bond_angstrom": 2.201, "share_of_its_oxygens_on_Si": 0.09, "share_of_its_oxygens_on_Hf": 0.91}, "Nb": {"effective_coordination_number": 5.01, "oxygen_bond_angstrom": 1.95, "share_of_its_oxygens_on_Si": 0.09, "share_of_its_oxygens_on_Hf": 0.91}}, "Si_O_Si_bridges": 44, "oxygens_on_one_Si": 8, "O_O_bonds": 0}, "structure_from_the_learned_potentials": {"cell_angstrom": [10.5, 10.5, 28.0], "elements": "Si Si O O Si O Si O Si Si O O O O O O Si O O Si O O Si O O O O O Si O O O O Si O O Si Si O O Si O Si Si O O Si Si O O O O O O Si O O O O O O O Si O O Si O Si Si O O Si O O O O O O Hf O Hf O O O Hf O O O O O O O Hf O O Hf O O O Hf O Hf Hf Hf Hf O Hf O Hf Hf O Hf O O O O O Hf O O Hf Hf O O Hf Hf O O O O O O O O O Hf Hf O O O Hf O Hf Hf O O Lu O O Lu Nb O O O O Nb", "tags": "010100001110000111011110010011111110011000011100010101100011100111101110222111122111211111221222111121221221211221212112212121111211122211211112111111111111", "positions_angstrom": [[4.026, 0.804, 5.982], [7.954, 3.878, 11.67], [7.85, 9.579, 5.136], [6.446, 7.573, 9.595], [6.425, 9.243, 5.894], [7.815, 1.216, 8.35], [9.622, 6.257, 5.811], [5.628, 2.714, 8.629], [6.155, 8.238, 13.541], [3.322, 3.555, 11.747], [1.561, 6.659, 8.15], [0.784, 2.546, 5.291], [5.471, 4.987, 5.342], [0.204, 5.222, 5.111], [9.85, 6.064, 7.43], [4.219, 7.379, 8.213], [6.972, 2.172, 9.386], [0.379, 1.498, 12.353], [6.724, 6.075, 7.403], [5.649, 6.637, 8.592], [0.641, 4.921, 9.847], [4.279, 3.806, 12.983], [1.604, 5.865, 10.866], [9.876, 7.841, 5.464], [8.093, 5.905, 5.302], [7.649, 8.132, 14.205], [2.8, 4.302, 5.23], [1.184, 4.244, 7.304], [9.533, 6.39, 12.021], [6.695, 1.176, 10.644], [2.255, 9.297, 8.784], [3.735, 3.553, 10.166], [6.831, 4.582, 12.545], [4.689, 3.994, 8.945], [5.407, 5.31, 9.491], [3.598, 0.368, 7.515], [8.024, 10.09, 8.259], [2.659, 7.676, 8.81], [5.293, 9.389, 14.293], [4.524, 2.376, 5.826], [1.084, 0.961, 5.594], [5.212, 10.276, 5.51], [9.383, 9.387, 5.706], [7.347, 8.302, 10.676], [8.358, 2.429, 12.316], [1.104, 10.098, 11.2], [1.238, 4.073, 5.692], [2.177, 0.593, 8.304], [4.113, 4.438, 7.483], [9.82, 6.479, 16.052], [6.049, 7.687, 5.495], [1.826, 1.468, 9.608], [2.629, 0.649, 5.113], [8.095, 9.436, 9.738], [7.56, 1.045, 12.012], [6.734, 9.429, 7.496], [9.28, 9.691, 7.311], [1.032, 0.646, 7.182], [7.69, 3.482, 10.07], [2.157, 4.689, 11.824], [2.719, 6.901, 10.308], [10.432, 10.447, 5.013], [4.257, 4.004, 5.925], [6.42, 8.694, 11.95], [9.268, 4.83, 11.715], [1.618, 1.182, 11.225], [0.131, 9.687, 13.659], [0.467, 5.274, 8.324], [10.373, 10.387, 12.242], [8.516, 7.358, 11.274], [3.902, 10.263, 17.976], [6.55, 6.152, 5.809], [5.428, 9.835, 22.176], [7.893, 8.416, 20.833], [2.878, 9.959, 22.289], [0.811, 8.786, 16.27], [1.67, 5.77, 14.402], [0.134, 1.134, 20.286], [4.929, 4.684, 18.161], [10.401, 9.986, 22.332], [9.729, 1.412, 21.979], [1.05, 4.648, 16.557], [0.165, 8.332, 20.278], [8.668, 4.53, 17.503], [9.496, 4.75, 21.846], [4.401, 4.957, 16.111], [8.775, 8.371, 16.763], [1.231, 6.662, 18.411], [6.508, 6.214, 18.611], [0.2, 4.926, 20.266], [2.989, 6.616, 22.216], [7.918, 4.564, 20.662], [5.11, 1.473, 18.276], [0.493, 3.075, 22.125], [8.362, 6.442, 22.307], [6.649, 10.02, 20.606], [3.309, 0.515, 15.35], [1.324, 10.044, 18.515], [5.33, 4.862, 20.245], [5.594, 4.827, 14.148], [5.457, 1.36, 20.37], [4.767, 8.257, 18.029], [4.132, 8.298, 21.727], [1.822, 3.071, 20.6], [5.253, 0.85, 14.63], [2.645, 8.325, 20.313], [1.534, 10.022, 20.682], [7.108, 5.241, 15.66], [4.184, 1.112, 21.98], [7.716, 10.113, 16.994], [8.853, 1.726, 16.927], [9.555, 8.091, 21.884], [0.302, 6.502, 22.188], [5.318, 8.389, 20.023], [2.723, 4.863, 20.372], [6.156, 2.88, 14.889], [5.71, 1.802, 22.987], [7.621, 3.3, 16.232], [6.574, 10.465, 18.689], [8.58, 3.022, 22.688], [6.858, 6.39, 20.789], [10.469, 1.239, 18.136], [7.968, 0.932, 21.258], [6.044, 0.778, 16.431], [4.252, 4.999, 21.881], [7.784, 6.541, 17.123], [3.906, 6.463, 18.208], [0.696, 3.048, 18.718], [3.333, 8.312, 16.468], [3.409, 3.076, 22.05], [3.852, 3.004, 18.516], [9.236, 10.097, 18.416], [9.172, 6.739, 18.671], [5.481, 6.828, 22.163], [2.662, 1.207, 20.458], [1.616, 6.526, 20.618], [9.479, 8.386, 14.822], [8.707, 10.35, 15.203], [5.941, 4.355, 22.667], [6.32, 3.117, 17.803], [10.398, 8.316, 18.104], [6.414, 8.318, 16.992], [10.437, 4.991, 18.228], [6.77, 2.869, 21.748], [0.958, 0.999, 16.388], [2.818, 1.979, 11.932], [2.691, 6.184, 16.349], [9.555, 3.458, 14.855], [8.786, 10.433, 11.966], [10.1, 1.357, 14.821], [0.06, 5.155, 14.933], [9.633, 6.558, 13.635], [0.52, 6.813, 11.573], [6.53, 0.803, 13.165], [5.437, 6.791, 13.721], [2.413, 10.002, 16.63]]}, "structure_after_r2SCAN": {"cell_angstrom": [10.5, 10.5, 28.0], "elements": "Si Si O O Si O Si O Si Si O O O O O O Si O O Si O O Si O O O O O Si O O O O Si O O Si Si O O Si O Si Si O O Si Si O O O O O O Si O O O O O O O Si O O Si O Si Si O O Si O O O O O O Hf O Hf O O O Hf O O O O O O O Hf O O Hf O O O Hf O Hf Hf Hf Hf O Hf O Hf Hf O Hf O O O O O Hf O O Hf Hf O O Hf Hf O O O O O O O O O Hf Hf O O O Hf O Hf Hf O O Lu O O Lu Nb O O O O Nb", "tags": "010100001110000111011110010011111110011000011100010101100011100111101110222111122111211111221222111121221221211221212112212121111211122211211112111111111111", "positions_angstrom": [[4.026, 0.804, 5.982], [7.935, 3.945, 11.664], [7.85, 9.579, 5.136], [6.42, 7.59, 9.597], [6.425, 9.243, 5.894], [7.815, 1.216, 8.35], [9.622, 6.257, 5.811], [5.628, 2.714, 8.629], [6.056, 8.378, 13.504], [3.304, 3.577, 11.729], [1.56, 6.656, 8.159], [0.784, 2.546, 5.291], [5.471, 4.987, 5.342], [0.204, 5.222, 5.111], [9.85, 6.064, 7.43], [4.21, 7.373, 8.213], [6.981, 2.191, 9.382], [0.349, 1.625, 12.233], [6.724, 6.075, 7.403], [5.645, 6.639, 8.591], [0.619, 4.926, 9.849], [4.248, 3.814, 12.979], [1.582, 5.879, 10.861], [9.876, 7.841, 5.464], [8.093, 5.905, 5.302], [7.518, 8.275, 14.231], [2.8, 4.302, 5.23], [1.184, 4.244, 7.304], [9.506, 6.475, 12.012], [6.677, 1.231, 10.659], [2.251, 9.302, 8.792], [3.721, 3.58, 10.152], [6.779, 4.665, 12.492], [4.694, 4.001, 8.941], [5.42, 5.31, 9.489], [3.598, 0.368, 7.515], [8.024, 10.09, 8.259], [2.656, 7.678, 8.815], [5.153, 9.543, 14.198], [4.524, 2.376, 5.826], [1.084, 0.961, 5.594], [5.212, 10.276, 5.51], [9.383, 9.387, 5.706], [7.308, 8.351, 10.664], [8.332, 2.509, 12.349], [1.11, 10.148, 11.229], [1.238, 4.073, 5.692], [2.177, 0.593, 8.304], [4.113, 4.438, 7.483], [9.713, 6.688, 16.032], [6.049, 7.687, 5.495], [1.827, 1.494, 9.583], [2.629, 0.649, 5.113], [8.083, 9.462, 9.738], [7.539, 1.12, 12.028], [6.734, 9.429, 7.496], [9.28, 9.691, 7.311], [1.032, 0.646, 7.182], [7.712, 3.502, 10.065], [2.133, 4.697, 11.816], [2.714, 6.903, 10.311], [10.432, 10.447, 5.013], [4.257, 4.004, 5.925], [6.387, 8.804, 11.917], [9.243, 4.905, 11.764], [1.62, 1.23, 11.191], [0.066, 9.892, 13.681], [0.467, 5.274, 8.324], [10.358, 10.508, 12.223], [8.477, 7.416, 11.261], [3.715, 10.5, 17.918], [6.55, 6.152, 5.809], [5.216, 10.077, 22.13], [7.681, 8.657, 20.788], [2.666, 10.2, 22.243], [0.634, 9.018, 16.229], [1.565, 5.876, 14.322], [-0.086, 1.378, 20.236], [4.796, 4.899, 18.101], [10.189, 10.228, 22.286], [9.517, 1.654, 21.933], [0.935, 4.882, 16.535], [-0.046, 8.563, 20.236], [8.528, 4.747, 17.463], [9.284, 4.991, 21.8], [4.293, 5.156, 16.046], [8.607, 8.57, 16.726], [1.065, 6.906, 18.379], [6.361, 6.399, 18.557], [-0.007, 5.157, 20.223], [2.777, 6.858, 22.171], [7.705, 4.806, 20.616], [4.953, 1.696, 18.206], [0.281, 3.317, 22.08], [8.15, 6.683, 22.261], [6.437, 10.262, 20.56], [3.158, 0.692, 15.274], [1.15, 10.279, 18.47], [5.125, 5.104, 20.199], [5.525, 4.967, 14.077], [5.245, 1.601, 20.324], [4.57, 8.486, 17.972], [3.92, 8.54, 21.682], [1.61, 3.313, 20.554], [5.115, 1.01, 14.541], [2.433, 8.567, 20.267], [1.322, 10.263, 20.637], [7.0, 5.432, 15.587], [3.972, 1.354, 21.934], [7.545, 10.307, 16.947], [8.692, 1.926, 16.874], [9.342, 8.332, 21.838], [0.09, 6.743, 22.142], [5.11, 8.626, 19.966], [2.511, 5.105, 20.327], [6.076, 3.042, 14.852], [5.498, 2.044, 22.942], [7.505, 3.502, 16.197], [6.419, 10.727, 18.643], [8.368, 3.263, 22.642], [6.646, 6.632, 20.744], [10.296, 1.458, 18.084], [7.756, 1.173, 21.212], [5.855, 0.931, 16.354], [4.04, 5.241, 21.836], [7.631, 6.744, 17.069], [3.752, 6.672, 18.129], [0.522, 3.273, 18.665], [3.152, 8.532, 16.409], [3.196, 3.318, 22.005], [3.708, 3.23, 18.449], [9.07, 10.316, 18.358], [9.002, 6.961, 18.624], [5.269, 7.07, 22.118], [2.45, 1.449, 20.413], [1.404, 6.767, 20.573], [9.365, 8.582, 14.81], [8.577, 10.53, 15.175], [5.728, 4.596, 22.622], [6.177, 3.317, 17.744], [10.226, 8.536, 18.064], [6.233, 8.529, 16.977], [10.286, 5.23, 18.184], [6.558, 3.11, 21.702], [0.802, 1.226, 16.332], [2.834, 1.988, 11.913], [2.582, 6.39, 16.26], [9.454, 3.655, 14.833], [8.773, 10.524, 11.938], [9.942, 1.539, 14.748], [-0.052, 5.339, 14.906], [9.575, 6.753, 13.613], [0.498, 6.846, 11.543], [6.533, 0.903, 13.204], [5.339, 6.926, 13.639], [2.243, 10.234, 16.572]]}, "run_times": ["melt and quench of 2 cells with the learned potential PET-MAD, 64 runs (156 atoms): 2,317 to 8,830 s each on 4 vCPUs (AMD EPYC, Intel Xeon).", "r²SCAN relaxation, 128 runs (156 atoms): 82 to 700 s each on 16 vCPUs (AMD EPYC, Intel Xeon).", "HSE06 single point, 4 runs (156 atoms): 394 to 645 s each on 16 vCPUs (AMD EPYC, Intel Xeon)."]}